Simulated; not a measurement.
{"formula": "CaCr2(P2O7)2", "space_group": "P1", "property": "refractive index and optical absorption", "method": {"name": "r²SCAN+U by independent particles, moved to HSE06's gap, without excitons, local fields, phonons or spin–orbit coupling", "program": "dft", "known_error": "We have no test on magnets, and in our tests on 54 other crystals with direct gaps over 1.2 eV, it missed the refractive index measured below the gap by 3% on average."}, "notes": ["In a magnet one shift for all transitions is crude, and those within an ion's own shell, which colour many such crystals, are missing.", "The onsets share the error of HSE06's gap. In our tests on 44 magnetic insulators of 3d metals, HSE06 missed the measured gap, mostly an edge of absorption, by 0.7 eV on average, and was usually too wide.", "The remaining notes are on the crystal's structure and ground state.", "In our tests on oxides, the gap in r²SCAN with a U missed measured ones by 0.5 eV on average, and was about as often too wide as too narrow.", "r²SCAN+U can choose the wrong magnetic order, or give one to a crystal that really has none."], "caution": "Some of these results are doubtful; see the notes after them.", "values": {"refractive_index_at_long_wavelengths": 1.71, "electronic_permittivity": 2.94, "refractive_index_at_589_nm": 1.73, "refractive_index_at_589_nm_by_polarisation": {"at 49° from c": 1.72, "at 50° from a": 1.74, "at 26° from b": 1.75}, "birefringence_at_long_wavelengths": 0.029, "birefringence_at_589_nm": 0.032, "abbe_number": 48, "onset_of_direct_absorption_at_1_per_μm_eV": 4.81, "onset_above_band_gap_eV": 0.4, "onset_of_direct_absorption_at_10_per_μm_eV": 5.96, "direct_absorption_at_589_nm_per_μm": 0, "efficiency_of_an_ideal_solar_cell_0.5_μm_thick_by_direct_absorption_percent": 0.0}, "structure": {"cell": {"a": 6.276, "b": 6.311, "c": 6.923, "alpha": 65.06, "beta": 86.52, "gamma": 82.13}, "sites": [["Ca", "1a", -0.0132, -0.0024, 0.007], ["Cr", "1a", 0.5365, 0.5625, 0.1254], ["Cr", "1a", 0.8247, 0.7178, 0.7015], ["P", "1a", 0.0526, 0.4327, 0.1634], ["P", "1a", 0.3067, 0.8494, 0.6784], ["P", "1a", 0.5683, 0.9853, 0.2702], ["P", "1a", 0.7821, 0.2998, 0.5644], ["O", "1a", 0.1252, 0.2426, 0.0958], ["O", "1a", 0.1362, 0.7017, 0.675], ["O", "1a", 0.2184, 0.5948, 0.1492], ["O", "1a", 0.2342, 0.033, 0.7561], ["O", "1a", 0.3848, 0.9749, 0.4373], ["O", "1a", 0.513, 0.6886, 0.7988], ["O", "1a", 0.5148, 0.8768, 0.1243], ["O", "1a", 0.5833, 0.4259, 0.4327], ["O", "1a", 0.5988, 0.241, 0.1379], ["O", "1a", 0.7781, 0.8514, 0.3924], ["O", "1a", 0.7819, 0.0361, 0.6988], ["O", "1a", 0.8392, 0.3957, 0.7204], ["O", "1a", 0.8515, 0.6028, 0.0351], ["O", "1a", 0.9791, 0.325, 0.4032]], "relaxed_in": "r²SCAN+U (U = 1 eV on Cr)", "starting_structure": "a calculated one from the Alexandria database"}, "ground_state": {"method": "r²SCAN+U", "program": "dft", "energy_above_hull_meV_per_atom": 19, "magnetic_order": "antiferromagnetic"}, "notes_on_the_results": {"notes": ["Every transition is moved up by 1.53 eV, which makes the least direct gap 4.42 eV, as in HSE06. That is also its band gap.", "The transition across r²SCAN+U's least direct gap is weak: its Kane energy 2|p|²/m is 0.02 eV, as a mean over polarisations. No transition at that point up to 3.0 eV higher has a mean Kane energy of 1 eV.", "Direct absorption that is under 1 per μm, but can still matter in a thick piece, begins at the least direct gap of 4.42 eV.", "Some polarisation reaches 1 per μm at 4.42 eV, but from 4.57 to 4.77 eV none does, and only at 5.04 eV do they all. The first polarisation lies at 7° from a and the last at 45° from a, 51° apart. In between, the strongest absorption falls back to 0.44 per μm, at 4.62 eV.", "Up to 11 eV, the mean ε₂, smoothed, has a peak of 1.8 at 7.2 eV.", "A weaker band lies below the main absorption, and the onset at 1 per μm may be either's."]}, "run_times": {"this_property": ["HSE06 single point with band energies (42 atoms, 18 k-points, bands at 6 k-points, spin-polarised): 3.4 min on 16 vCPUs (AMD EPYC).", "r²SCAN+U single point with independent-particle optics, 2 runs (42 atoms, 90 k-points, spin-polarised): 2.0 min (1 k-point for the optics, 92 empty bands) and 49 min (142 empty bands) on 16 vCPUs (AMD EPYC).", "Together these used 15 vCPU-hours."]}}